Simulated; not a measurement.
{"formula": "Ba8PdAu2N", "space_group": "Cmmm", "property": "electric field gradients and quadrupole couplings", "method": {"name": "r²SCAN", "program": "dft", "known_error": "These runs use's own PAW data, which differ from the ground state's."}, "notes": ["The gradients are for atoms at rest. Vzz is the tensor's principal value of largest size. A coupling is the size of eQVzz/h, for the isotope's tabulated quadrupole moment Q (Stone, IAEA, INDC(NDS)-0833, 2021). A site's number counts its element's sites in the structure's order.", "Spin–orbit coupling is left out, which can move the gradients at and beside Au. In our tests it moved some heavy elements' by next to nothing, and Bi's in Bi₂Se₃ by over half."], "caution": "Some of these results are doubtful; see the notes after them.", "structure": {"cell": {"a": 10.587, "b": 10.724, "c": 9.091}, "sites": [["Ba", "4i", 0, 0.299, 0], ["Ba", "4j", 0, 0.2601, 0.5], ["Ba", "8o", 0.1854, 0, 0.2742], ["Pd", "2a", 0, 0, 0], ["Au", "4l", 0, 0.5, 0.2697], ["N", "2d", 0, 0, 0.5]], "relaxed_in": "r²SCAN", "starting_structure": "a calculated one from the Alexandria database"}, "values": {"sites": {"Ba1": {"Vzz_1e21_V_per_m2": -4.57, "asymmetry": 0.5, "isotope": "137Ba", "quadrupole_coupling_size_MHz": 26.1, "highest_NQR_line_MHz": 13.6}, "Ba2": {"Vzz_1e21_V_per_m2": -18.1, "asymmetry": 0.01, "isotope": "137Ba", "quadrupole_coupling_size_MHz": 103, "highest_NQR_line_MHz": 51.7}, "Ba3": {"Vzz_1e21_V_per_m2": -13.2, "asymmetry": 0.45, "isotope": "137Ba", "quadrupole_coupling_size_MHz": 75.1, "highest_NQR_line_MHz": 38.8}, "Pd": {"Vzz_1e21_V_per_m2": null}, "Au": {"Vzz_1e21_V_per_m2": 5.4, "asymmetry": 0.48, "Vzz_axis": "along c", "isotope": "197Au", "quadrupole_coupling_size_MHz": 71.4, "highest_NQR_line_MHz": 37.1}, "N": {"Vzz_1e21_V_per_m2": -0.38, "asymmetry": 0.89, "isotope": "14N", "quadrupole_coupling_size_MHz": 0.19, "highest_NQR_line_MHz": 0.185}}}, "ground_state": {"method": "r²SCAN", "program": "dft", "energy_above_hull_meV_per_atom": 45, "magnetic_order": "none"}, "notes_on_the_results": {"notes": ["In 10²¹ V/m², Vzz comes out as +5.41 (asymmetry 0.13) at Pd. That isn't given as a value, since it's what is left of large parts that cancel, on which our codes have disagreed.", "At Au, a coarser mesh of k-points changes the gradient by 12%.", "By Löwdin's projections in the DFT code, Au's d orbitals hold 9.71 electrons, and dxy + dx²−y² − (dxz + dyz)/2 − dz² is −0.01, with z along the axis of Vzz. These counts move charge from anions to cations, so they compare only between sites with like neighbours, and to about 0.03 electron. A positive imbalance makes Vzz more positive, but uneven p orbitals, which aren't counted, often outweigh it.", "The gradient at Au is less sure than the known error says. Those of linear gold(I) were 11 to 38% too small, and those of square-planar gold(III) up to 1.9 mm/s off, most of all where the measured one is near zero.", "At Ba1, Ba2, Ba3 and N, a coarser mesh of k-points may change the gradient by up to a quarter, or by 0.04 × 10²¹ V/m² where it is small.", "Where the asymmetry is near 1, Vzz's sign and axis say little.", "The remaining notes are on the crystal's structure and ground state.", "The crystal's relaxation began in space group P2/m with 12 atoms in the primitive cell, and ended within 0.03 Å of the higher symmetry of space group Cmmm."]}, "run_times": {"this_property": ["r²SCAN single point with electric field gradients (12 atoms, 360 k-points): 3.6 min on 4 vCPUs (Intel Xeon).", "r²SCAN single point with electric field gradients on a coarser k-mesh as a check (12 atoms, 200 k-points): 2.3 min on 4 vCPUs (Intel Xeon).", "r²SCAN single point (12 atoms, 200 k-points): 28 s on 16 vCPUs (AMD EPYC).", "Together these used 31 vCPU-minutes."]}}